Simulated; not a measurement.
{"formula": "Fe3Al2Si4", "space_group": "Cmcm", "property": "relaxed structure and ground state", "method": {"name": "LAK", "program": "VASP 6.6.1", "in_general": "The crystal is relaxed with density functional theory in VASP, a plane-wave PAW code, using LAK, a meta-GGA functional, with spin. DFT starts from a learned potential's guess (PET-MAD or PET-OMat) where that lies near the starting structure, and from the starting structure too where the guess goes far. A few collinear magnetic orders are tried wherever a moment survives, and the relaxation keeps the starting symmetry unless such an order lowers it. All this is at 0 K, for perfectly ordered crystals, without zero-point energy, spin–orbit coupling, a Hubbard U or long-range dispersion forces. VASP gives the energies, forces and stresses, and our own optimiser moves the atoms and the cell, with the stress corrected for the finite cutoff."}, "values": {"volume_Å3_per_atom": 12.57, "density_g_per_cm3": 4.9, "formation_energy_eV_per_atom": -0.002, "band_gap_eV": 0.28, "least_direct_gap_eV": 0.33, "magnetic_order": "antiferromagnetic", "net_spin_moment_μB_per_formula_unit": 0.0, "largest_atomic_spin_moment_μB": 1.4}, "structure": {"cell": {"a": 3.647, "b": 12.31, "c": 10.08}, "sites": [["Fe", "4c", 0, 0.1477, 0.25], ["Fe", "8f", 0, 0.3515, 0.1252], ["Al", "8f", 0, 0.4419, 0.608], ["Si", "4c", 0, 0.764, 0.25], ["Si", "4c", 0, 0.9553, 0.25], ["Si", "8f", 0, 0.1816, 0.013]], "relaxed_in": "LAK", "starting_structure": "a measured one from the Crystallography Open Database", "before_relaxation": {"space_group": "Cmcm", "cell": {"a": 3.669, "b": 12.385, "c": 10.147}, "sites": [["Fe", "4c", 0, 0.1472, 0.25], ["Fe", "8f", 0, 0.351, 0.1254], ["Al", "8f", 0, 0.4425, 0.6086], ["Si", "4c", 0, 0.7604, 0.25], ["Si", "4c", 0, 0.9552, 0.25], ["Si", "8f", 0, 0.1809, 0.015]]}}, "measured": ["Measured at 293 K: a = 3.669 Å, b = 12.385 Å and c = 10.147 Å (Yanson et al., Acta Crystallographica C, 1996; COD 2005762). The relaxed volume is 1.9% smaller. In the measured cell, the relaxed fractional coordinates put every atom within 0.05 Å of its measured place."], "notes_on_the_results": {"notes": ["Relaxed Fe₃Al₂Si₄: space group Cmcm, 18 atoms in the primitive cell, 12.57 Å³ per atom, 4.90 g/cm³", "Neighbours: Fe1 has 5 Si (2 at 2.32, 1 at 2.37 and 2 at 2.43 Å), 4 Al at 2.57 Å and 2 Fe at 2.81 Å. Fe2 has 7 Si at 2.33 to 2.56 Å, 2 Fe at 2.52 and 2.81 Å and 2 Al at 2.55 and 2.60 Å. Al has 4 Fe (1 at 2.55, 2 at 2.57 and 1 at 2.60 Å), 5 Si (2 at 2.56, 2 at 2.64 and 1 at 2.91 Å) and 2 Al at 2.61 and 2.86 Å. Si1 has 6 Fe (2 at 2.32 and 4 at 2.46 Å), 3 Si (1 at 2.35 and 2 at 2.73 Å) and 2 Al at 2.91 Å. Si2 has 1 Si at 2.35 Å, 5 Fe (1 at 2.37 and 4 at 2.56 Å) and 4 Al at 2.64 Å. Si3 has 4 Fe (2 at 2.33, 1 at 2.38 and 1 at 2.43 Å), 3 Si (2 at 2.50 and 1 at 2.73 Å) and 2 Al at 2.56 Å.", "Formation energy: −0.002 eV per atom, from ferromagnetic bcc Fe (space group Im-3m), fcc Al (space group Fm-3m) and Si (space group Fd-3m).", "Magnetism: antiferromagnetic, with no net moment. Spins are parallel out to 2.52 Å, and opposed in all of the Fe1–Fe2 pairs at 2.81 Å and in all of the Fe1–Fe1 pairs at 3.65 Å. The moments within atomic spheres, whose radii are about 0.4 of each atom's shortest bond and so grow with it, are Fe1 ±1.40, Fe2 ±0.92 μB.", "This is the lowest state found from 30 collinear starts. On the structure relaxed from parallel spins, rougher runs with fewer k-points give the states these energies in meV per Fe, by the share of pairs that are opposed: this order (none of Fe2–Fe2 at 2.48 Å, all of Fe1–Fe2 at 2.77 Å, all of Fe1–Fe1 at 3.64 Å, all of Fe2–Fe2 at 4.43 Å and half at 5.86 Å), −24; none of Fe2–Fe2 at 2.48 Å, all of Fe1–Fe2 at 2.77 Å, all of Fe1–Fe1 at 3.64 Å, none of Fe2–Fe2 at 4.43 Å and half at 5.86 Å, −24; all of Fe2–Fe2 at 2.48 Å, half of Fe1–Fe2 at 2.77 Å, all of Fe1–Fe1 at 3.64 Å, all of Fe2–Fe2 at 4.43 Å and half at 5.86 Å (0.4 to 1.0 μB on Fe), −6.7; no moments, 0. With each relaxed and with the full k-points, this state lies 48 meV per Fe below parallel spins. The list leaves out further states, from −1.6 up. In the list, the states at −6.7 and 0 are metals.", "This order ends lower than in the list, after a relaxation that strains the crystal by up to 1.1% and shifts atoms by up to 0.05 Å.", "Band gap (LAK): 0.28 eV, indirect. The least direct gap is 0.33 eV. That is in the zone of the magnetic cell, which is twice as large as the crystal's primitive cell and folds its bands."]}, "run_times": {"this_calculation": ["VASP, LAK single point, 15 runs (18 atoms, light settings): from 6.8 min (24 k-points, spin-polarised) to 87 min (108 k-points, spin-polarised) on 4 vCPUs (AMD EPYC), summing to 6.8 h.", "VASP, LAK single point, 21 runs: from 9.6 min (18 atoms, 96 k-points, spin-polarised, light settings) to 5.7 h (36 atoms, 72 k-points, spin-polarised, light settings) on 16 vCPUs, summing to 18 h.", "The learned potential PET-OMat, finite-difference Hessian to precondition DFT's relaxation, 9 runs: from 8 s to 10 s (both of those: 18 atoms) on 4 vCPUs, summing to 82 s.", "VASP, LAK relaxation, 8 runs (18 atoms): from 30 min (96 k-points, spin-polarised, 3 steps) to 2.1 h (96 k-points, spin-polarised, 11 steps) on 16 vCPUs (AMD EPYC), summing to 7.4 h.", "VASP, LAK relaxation (36 atoms, 24 k-points, spin-polarised, 4 steps): 68 min on 32 vCPUs (AMD EPYC).", "VASP, LAK single point with band energies (36 atoms, 48 k-points, bands at 201 k-points, spin-polarised): 1.9 h on 32 vCPUs (AMD EPYC).", "Together these used 525 vCPU-hours."]}}